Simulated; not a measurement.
{"series": "The ions of M(NtBu)H2, in the gas", "what_changes": "the central atom, M", "about": "These values are gathered from the members' own records, and the series may have further members that aren't given here. A pair of members is compared in the methods that have both. The methods disagree on it if two put it in opposite orders, each by more than any stated margin, and it's otherwise too close to tell if one is within that margin. Signs are counted likewise. A percentage is null where the mean size is within the margin. Agreement between methods doesn't show that they're right.", "quantities": [{"quantity": "the vertical ionisation energy, in eV", "methods_and_checks": ["Single points in PySCF, in a triple-zeta basis with diffuse functions (quadruple zeta for CCSD(T)), on ωB97X-D3(BJ) structures, with a shared spin–orbit shift and, unless the value is vertical, zero-point energy. A member may never have been made. The check that follows covers only the members that are marked as within it. On 24 measured vertical ionisation energies of transition metals' compounds (d⁰ and d¹⁰ halides and oxides, metallocenes and two carbonyls), ωB97M-V is off by a mean of 0.22 eV (2.3%), which passes the limit of 5% that was set beforehand, as do its trends."], "members": [{"member": "Nb(NtBu)H2", "ωB97M-V": 7.16, "PBE0-D3(BJ)": 7.13, "r²SCAN-D4": 7.12, "B2GP-PLYP-D3(BJ)": 6.94, "CCSD(T)": 7.05}, {"member": "Ta(NtBu)H2", "ωB97M-V": 7.36, "PBE0-D3(BJ)": 7.32, "r²SCAN-D4": 7.38, "B2GP-PLYP-D3(BJ)": 7.19, "CCSD(T)": 7.25}, {"member": "Mo(NtBu)H2", "note": "In the reference determinant of B2GP-PLYP-D3(BJ), Mo(NtBu)H2⁺ at the neutral's structure is a mixture of spins (⟨S²⟩ is 0.99, against 0.75 for a pure doublet), which makes B2GP-PLYP-D3(BJ) less sure.", "ωB97M-V": 8.22, "PBE0-D3(BJ)": 8.21, "r²SCAN-D4": 8.15, "B2GP-PLYP-D3(BJ)": 8.34, "CCSD(T)": 8.29}], "agreement": {"margin": 0.05, "all methods": {"on_each_member's_sign": {"agree": 3, "disagree": 0}, "on_each_pair's_order": {"agree": 3, "disagree": 0}}, "PBE0-D3(BJ) against ωB97M-V": {"on_each_member's_sign": {"agree": 3, "disagree": 0}, "on_each_pair's_order": {"agree": 3, "disagree": 0}, "mean_difference": -0.0267, "mean_absolute_difference_as_percent_of_the_mean_size": 0.4, "mean_absolute_difference_in_changes_between_members_as_percent_of_their_mean_size": 2.8}, "r²SCAN-D4 against ωB97M-V": {"on_each_member's_sign": {"agree": 3, "disagree": 0}, "on_each_pair's_order": {"agree": 3, "disagree": 0}, "mean_difference": -0.03, "mean_absolute_difference_as_percent_of_the_mean_size": 0.6, "mean_absolute_difference_in_changes_between_members_as_percent_of_their_mean_size": 8.5}, "B2GP-PLYP-D3(BJ) against ωB97M-V": {"on_each_member's_sign": {"agree": 3, "disagree": 0}, "on_each_pair's_order": {"agree": 3, "disagree": 0}, "mean_difference": -0.09, "mean_absolute_difference_as_percent_of_the_mean_size": 2.2, "mean_absolute_difference_in_changes_between_members_as_percent_of_their_mean_size": 32.1}, "CCSD(T) against ωB97M-V": {"on_each_member's_sign": {"agree": 3, "disagree": 0}, "on_each_pair's_order": {"agree": 3, "disagree": 0}, "mean_difference": -0.05, "mean_absolute_difference_as_percent_of_the_mean_size": 1.3, "mean_absolute_difference_in_changes_between_members_as_percent_of_their_mean_size": 17.0}}}, {"quantity": "the adiabatic ionisation energy, in eV", "methods_and_checks": ["Single points in PySCF, in a triple-zeta basis with diffuse functions (quadruple zeta for CCSD(T)), on ωB97X-D3(BJ) structures, with a shared spin–orbit shift and, unless the value is vertical, zero-point energy. A member may never have been made. Each ion has the lowest form that any start reached. Other isomers weren't searched for, and may lie lower. The check that follows covers only the members that are marked as within it. On 23 measured adiabatic ionisation energies of transition metals' compounds (small oxides, carbonyls, Cp compounds and three monofluorides), ωB97M-V is off by a mean of 0.22 eV (2.9%), which passes the limit of 5% that was set beforehand, as do its trends."], "members": [{"member": "Nb(NtBu)H2", "note": "Nb(NtBu)H2⁺ has 1 new Nb–C contact at a bonding distance (2.51 Å), 1 new Nb–H contact at a bonding distance (2.14 Å) and 1 new N–H contact at a bonding distance (1.02 Å). So this value isn't comparable with an intact ion's. The methods disagree on the spin of Nb(NtBu)H2⁺: the singlet is lower in B2GP-PLYP-D3(BJ), by up to 0.32 eV. The relaxed Nb(NtBu)H2⁺ is taken as the triplet in every method.", "ωB97M-V": 6.86, "PBE0-D3(BJ)": 6.83, "r²SCAN-D4": 7.01, "B2GP-PLYP-D3(BJ)": 7.19, "CCSD(T)": 7.2}, {"member": "Ta(NtBu)H2", "ωB97M-V": 6.99, "PBE0-D3(BJ)": 6.93, "r²SCAN-D4": 6.98, "B2GP-PLYP-D3(BJ)": 6.8, "CCSD(T)": 6.91}, {"member": "Mo(NtBu)H2", "note": "In the reference determinant of B2GP-PLYP-D3(BJ), Mo(NtBu)H2⁺ is a mixture of spins (⟨S²⟩ is 0.94, against 0.75 for a pure doublet), which makes B2GP-PLYP-D3(BJ) less sure.", "ωB97M-V": 6.84, "PBE0-D3(BJ)": 6.73, "r²SCAN-D4": 6.66, "B2GP-PLYP-D3(BJ)": 6.64, "CCSD(T)": 6.71}], "agreement": {"margin": 0.05, "all methods": {"on_each_member's_sign": {"agree": 3, "disagree": 0}, "on_each_pair's_order": {"agree": 1, "disagree": 1, "too_close_to_tell": 1}}, "PBE0-D3(BJ) against ωB97M-V": {"on_each_member's_sign": {"agree": 3, "disagree": 0}, "on_each_pair's_order": {"agree": 2, "disagree": 0, "too_close_to_tell": 1}, "mean_difference": -0.0667, "mean_absolute_difference_as_percent_of_the_mean_size": 1.0, "mean_absolute_difference_in_changes_between_members_as_percent_of_their_mean_size": 53.3}, "r²SCAN-D4 against ωB97M-V": {"on_each_member's_sign": {"agree": 3, "disagree": 0}, "on_each_pair's_order": {"agree": 1, "disagree": 0, "too_close_to_tell": 2}, "mean_difference": -0.0133, "mean_absolute_difference_as_percent_of_the_mean_size": 1.6, "mean_absolute_difference_in_changes_between_members_as_percent_of_their_mean_size": 220.0}, "B2GP-PLYP-D3(BJ) against ωB97M-V": {"on_each_member's_sign": {"agree": 3, "disagree": 0}, "on_each_pair's_order": {"agree": 1, "disagree": 1, "too_close_to_tell": 1}, "mean_difference": -0.02, "mean_absolute_difference_as_percent_of_the_mean_size": 3.5, "mean_absolute_difference_in_changes_between_members_as_percent_of_their_mean_size": 353.3}, "CCSD(T) against ωB97M-V": {"on_each_member's_sign": {"agree": 3, "disagree": 0}, "on_each_pair's_order": {"agree": 1, "disagree": 1, "too_close_to_tell": 1}, "mean_difference": 0.0433, "mean_absolute_difference_as_percent_of_the_mean_size": 2.7, "mean_absolute_difference_in_changes_between_members_as_percent_of_their_mean_size": 313.3}}}, {"quantity": "the adiabatic electron affinity, in eV", "methods_and_checks": ["Single points in PySCF, in a triple-zeta basis with diffuse functions (quadruple zeta for CCSD(T)), on ωB97X-D3(BJ) structures, with a shared spin–orbit shift and, unless the value is vertical, zero-point energy. A member may never have been made. Each ion has the lowest form that any start reached. Other isomers weren't searched for, and may lie lower. The check that follows covers only the members that are marked as within it. On 36 measured adiabatic electron affinities of transition metals' compounds (mostly oxides and carbonyls, with only two halides), ωB97M-V is off by a mean of 0.20 eV (9.8%), which passes the limit of 12% that was set beforehand, as do its trends."], "members": [{"member": "Nb(NtBu)H2", "ωB97M-V": 1.14, "PBE0-D3(BJ)": 1.06, "r²SCAN-D4": 1.03, "B2GP-PLYP-D3(BJ)": 0.91, "CCSD(T)": 1.07}, {"member": "Ta(NtBu)H2", "note": "The methods disagree on the spin of Ta(NtBu)H2⁻: the singlet is lower in B2GP-PLYP-D3(BJ), by up to 0.03 eV. The relaxed Ta(NtBu)H2⁻ is taken as the triplet in every method.", "ωB97M-V": 0.88, "PBE0-D3(BJ)": 0.85, "r²SCAN-D4": 0.84, "B2GP-PLYP-D3(BJ)": 0.68, "CCSD(T)": 0.84}, {"member": "Mo(NtBu)H2", "ωB97M-V": 1.08, "PBE0-D3(BJ)": 1.04, "r²SCAN-D4": 1.1, "B2GP-PLYP-D3(BJ)": 0.94, "CCSD(T)": 1.03}], "agreement": {"margin": 0.05, "all methods": {"on_each_member's_sign": {"agree": 3, "disagree": 0}, "on_each_pair's_order": {"agree": 2, "disagree": 1}}, "PBE0-D3(BJ) against ωB97M-V": {"on_each_member's_sign": {"agree": 3, "disagree": 0}, "on_each_pair's_order": {"agree": 2, "disagree": 0, "too_close_to_tell": 1}, "mean_difference": -0.05, "mean_absolute_difference_as_percent_of_the_mean_size": 4.8, "mean_absolute_difference_in_changes_between_members_as_percent_of_their_mean_size": 19.2}, "r²SCAN-D4 against ωB97M-V": {"on_each_member's_sign": {"agree": 3, "disagree": 0}, "on_each_pair's_order": {"agree": 2, "disagree": 1}, "mean_difference": -0.0433, "mean_absolute_difference_as_percent_of_the_mean_size": 5.5, "mean_absolute_difference_in_changes_between_members_as_percent_of_their_mean_size": 50.0}, "B2GP-PLYP-D3(BJ) against ωB97M-V": {"on_each_member's_sign": {"agree": 3, "disagree": 0}, "on_each_pair's_order": {"agree": 2, "disagree": 0, "too_close_to_tell": 1}, "mean_difference": -0.19, "mean_absolute_difference_as_percent_of_the_mean_size": 18.4, "mean_absolute_difference_in_changes_between_members_as_percent_of_their_mean_size": 34.6}, "CCSD(T) against ωB97M-V": {"on_each_member's_sign": {"agree": 3, "disagree": 0}, "on_each_pair's_order": {"agree": 2, "disagree": 0, "too_close_to_tell": 1}, "mean_difference": -0.0533, "mean_absolute_difference_as_percent_of_the_mean_size": 5.2, "mean_absolute_difference_in_changes_between_members_as_percent_of_their_mean_size": 11.5}}}, {"quantity": "the peak of the total cross section for ionisation by electrons, in Å²", "methods_and_checks": ["The binary-encounter-Bethe (BEB) model, on PySCF's Hartree–Fock orbitals with its threshold moved to DFT's ionisation energy, or on G₀W₀'s levels from ωB97X-D3(BJ). Both have core potentials beyond Ne. On 1 measured peak cross section of a transition metal's compound, BEB on Hartree–Fock's levels is off by 0.30 Å² (2.0%), but that is too few to judge."], "members": [{"member": "Nb(NtBu)H2", "BEB on Hartree–Fock's levels": 18.6, "BEB on G₀W₀'s levels": 21.0}, {"member": "Ta(NtBu)H2", "BEB on Hartree–Fock's levels": 18.5, "BEB on G₀W₀'s levels": 20.8}, {"member": "Mo(NtBu)H2", "BEB on Hartree–Fock's levels": 17.6, "BEB on G₀W₀'s levels": 20.3}], "agreement": {"BEB on G₀W₀'s levels against BEB on Hartree–Fock's levels": {"on_each_member's_sign": {"agree": 3, "disagree": 0}, "on_each_pair's_order": {"agree": 3, "disagree": 0}, "mean_difference": 2.47, "mean_absolute_difference_as_percent_of_the_mean_size": 13.5, "mean_absolute_difference_in_changes_between_members_as_percent_of_their_mean_size": 40.0}}}, {"quantity": "the mean static electronic polarisability, in Å³", "methods_and_checks": ["ωB97M-V without its VV10 term, in PySCF, with all electrons in x2c-TZVPPall and diffuse functions. The polarisability is the electronic part alone, from the dipole in small static fields. The check that follows covers only the members that are marked as within it. On 16 measured polarisabilities (of hydrides, halides, three metallocenes and OsO4), ωB97M-V is off by a mean of 0.31 Å³ (3.6%), which passes the limit of 6% that was set beforehand, as do its trends."], "members": [{"member": "Nb(NtBu)H2", "ωB97M-V": 17.2}, {"member": "Ta(NtBu)H2", "ωB97M-V": 16.9}, {"member": "Mo(NtBu)H2", "ωB97M-V": 16.4}]}]}